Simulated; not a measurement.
{"formula": "CaSc2Ni2", "space_group": "P4/mbm", "property": "relaxed structure and formation energy", "method": {"name": "r²SCAN", "program": "dft", "known_error": "On alloys and other crystals with few anions or none in our tests, it missed measured formation enthalpies by 0.05 eV per atom and volumes by 1.5% on average. Its competing phases and elements may have used any of our builds. Put on one zero, their energies agreed within 0.13 meV per atom in nine of ten, but about one magnetic run in fifty ended in another state."}, "notes": ["A learned potential took the relaxation's first steps, and DFT finished it. No distortion of lower symmetry was looked for, except any that an order of spins or orbitals brings, so the crystal may be unstable against one.", "The hull is built from a list of measured and predicted phases of these elements, in the same method. Most of those were relaxed by a learned potential and then loosely by DFT, which in a few left the potential's cell as it was.", "In our tests the cohesive energies of 22 transition metals missed by 0.4 eV per atom on average, and a compound carries its elements' errors in proportion.", "The states at the Fermi level are averaged over about 0.1 eV.", "The formation energy is relative to fcc Ca, hcp Sc (ferromagnetic in r²SCAN, unlike the real metal; the moments lower that metal by about 40 meV per Sc atom) and ferromagnetic fcc Ni.", "Our list of phases has no other structure of this formula, so none was compared."], "values": {"formation_energy_eV_per_atom": -0.181, "energy_above_hull_meV_per_atom": 191, "cohesive_energy_eV_per_atom": 4.07, "band_gap_eV": 0.0, "states_at_fermi_level_per_eV_per_atom": 0.75, "unenhanced_sommerfeld_coefficient_mJ_per_K2_per_mol_of_atoms": 1.76, "density_g_per_cm3": 4.26, "volume_Å3_per_atom": 19.3, "magnetic_order": "none", "dimensions_of_bonding": 3, "is_polar": false, "nearest_neighbours_Å": {"Sc–Ni": 2.68, "Ca–Ni": 2.97}, "neighbours": {"Ca": "4 Ni at 2.97 Å, 2 Ca at 3.34 Å and 8 Sc at 3.36 Å", "Sc": "6 Ni (4 at 2.68 and 2 at 2.93 Å), 3 Sc (1 at 3.11 and 2 at 3.34 Å) and 4 Ca at 3.36 Å", "Ni": "6 Sc (4 at 2.68 and 2 at 2.93 Å), 1 Ni at 2.82 Å and 2 Ca at 2.97 Å"}, "lowest_mixture_of_other_formulas": [{"formula": "ScNi", "space_group": "Pm-3m", "share_of_atoms": 0.8, "formation_energy_eV_per_atom": -0.466, "structure_is_from": "the Materials Project"}, {"formula": "Ca", "share_of_atoms": 0.2}], "energy_above_that_mixture_meV_per_atom": 191}, "structure": {"cell": {"a": 7.596, "c": 3.345}, "sites": [["Ca", "2a", 0, 0, 0], ["Sc", "4h", 0.1449, 0.6449, 0.5], ["Ni", "4g", 0.3688, 0.8688, 0]], "relaxed_in": "r²SCAN", "before_relaxation": {"source": "a calculated one from the Alexandria database", "space_group": "P4/mbm", "cell": {"a": 7.628, "c": 3.362}, "sites": [["Ca", "2a", 0, 0, 0], ["Sc", "4h", 0.146, 0.646, 0.5], ["Ni", "4g", 0.368, 0.868, 0]]}}, "notes_on_the_results": {"notes": ["No lower state came from starting with parallel or opposed spins."]}, "run_times": {"relaxation_and_ground_state": ["The learned potential PET-OMat, first guess at the structure, which DFT may not use (10 atoms): 18 s on 4 vCPUs (AMD EPYC).", "r²SCAN single point, 8 runs (10 atoms): from 11 s (192 k-points, light settings) to 47 s (192 k-points, spin-polarised, light settings) on 4 vCPUs (Intel Xeon), summing to 3.4 min.", "r²SCAN single point, 3 runs (20 atoms, 96 k-points, spin-polarised, light settings): 16 to 26 s each on 16 vCPUs (Intel Xeon), summing to 66 s.", "r²SCAN relaxation (10 atoms, 192 k-points, 4 steps): 23 s on 4 vCPUs (Intel Xeon).", "r²SCAN single point with band energies (10 atoms, 224 k-points, bands at 138 k-points): 6 s on 16 vCPUs (Intel Xeon).", "Together these used 36 vCPU-minutes."]}}